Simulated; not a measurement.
{"formula": "YNiAl", "space_group": "P-62m", "property": "Bader charges", "method": {"name": "r²SCAN, with Bader's analysis of the density", "program": "our DFT code", "known_error": "In our tests on over 100 crystals, our DFT code's and VASP's mean charges of an element differed by 0.01 e in the median, and by about 0.3 e at most, in perchlorates, where our DFT code's match a calculation with all the electrons."}, "notes": ["Sites are numbered by element in the order of the structure's list, and are given only where an element's atoms differ by 0.05 e or more.", "A Bader charge is not an oxidation state: in a salt it's usually smaller, and in an alloy it also counts how the atoms share the space.", "Our own script averages the atoms' charges, and gives any maximum of the density on a bond between two like atoms of a non-metal or metalloid to those atoms.", "Electrons between the atoms, as in an electride, count as an atom's unless the density has a maximum there.", "The remaining notes are on the crystal's structure and ground state.", "A real form can lie above another if it is made at high pressure or temperature. DFT can also misrank two forms, as r²SCAN puts rutile above anatase, and hcp Co above bcc."], "caution": "The crystal's structure or ground state is in some doubt; see the notes after the results.", "structure": {"cell": {"a": 7.017, "c": 3.809}, "sites": [["Y", "3f", 0.4181, 0, 0], ["Ni", "1a", 0, 0, 0], ["Ni", "2d", "1/3", "2/3", 0.5], ["Al", "3g", 0.7661, 0, 0.5]], "relaxed_in": "r²SCAN", "starting_structure": "a calculated one from the Materials Project"}, "values": {"mean_charges_e": {"Y": 1.55, "Ni": -2.04, "Al": 0.49}, "charges_of_unlike_sites_e": {"Ni1": -2.73, "Ni2": -1.69}, "mean_basin_volumes_Å3": {"Y": 15.4, "Ni": 23.6, "Al": 15.1}}, "ground_state": {"method": "r²SCAN", "program": "our DFT code", "energy_above_hull_meV_per_atom": 8, "magnetic_order": "none"}, "notes_on_the_results": {"notes": ["The remaining notes are on the crystal's structure and ground state.", "The crystal lies 8 meV per atom above another structure of this formula, one built by analogy with a form of YNiGa, in space group Pnma."]}, "run_times": {"this_property": ["Our DFT code, r²SCAN single point with Bader charges (9 atoms, 637 k-points): 24 s on 4 vCPUs (Intel Xeon)."]}}